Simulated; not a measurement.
{"formula": "CaLa2Te2", "space_group": "P4/mbm", "property": "Bader charges", "method": {"name": "r²SCAN+rVV10, with Bader's analysis of the density", "program": "our DFT code", "known_error": "In our tests on over 100 crystals, our DFT code's and VASP's mean charges of an element differed by 0.01 e in the median, and by about 0.3 e at most, in perchlorates, where our DFT code's match a calculation with all the electrons."}, "notes": ["A Bader charge is not an oxidation state: in a salt it's usually smaller, and in an alloy it also counts how the atoms share the space.", "Our own script averages the atoms' charges, and gives any maximum of the density on a bond between two like atoms of a non-metal or metalloid to those atoms.", "Electrons between the atoms, as in an electride, count as an atom's unless the density has a maximum there.", "The values leave out spin–orbit coupling."], "caution": "Some of these results are doubtful; see the notes after them.", "structure": {"cell": {"a": 8.636, "c": 4.305}, "sites": [["Ca", "2a", 0, 0, 0], ["La", "4h", 0.1502, 0.6502, 0.5], ["Te", "4g", 0.3494, 0.8494, 0]], "relaxed_in": "r²SCAN+rVV10", "starting_structure": "a calculated one from the Alexandria database"}, "values": {"mean_charges_e": {"Ca": null, "La": 1.1, "Te": -1.53}, "mean_basin_volumes_Å3": {"Ca": 18.2, "La": 28.4, "Te": 40.3}, "electrons_outside_the_atoms_per_formula_unit": null}, "ground_state": {"method": "r²SCAN+rVV10", "program": "our DFT code", "energy_above_hull_meV_per_atom": 103, "magnetic_order": "antiferromagnetic", "kind_of_order_is_decided_in_this_method": false}, "notes_on_the_results": {"notes": ["The density has maxima away from the nuclei, whose 0.33 electrons per formula unit belong to no atom.", "Some are so faint that a small change of the density could remove them. Ca has +1.19 e with them and about +0.86 without, so its charge is not settled.", "The basins leave out 3% of the cell, where the density is under 0.001 electrons per bohr³ or belongs to no atom.", "The remaining notes are on the crystal's structure and ground state.", "The magnetic order is undecided, since the lowest states are too close to rank with confidence. DFT often gives a metal weak moments that the real one lacks, so this one's may not be real.", "In its magnetic order, a distortion strains the crystal by up to 0.2%, which is averaged out in the structure that is given."]}, "run_times": {"this_property": ["Our DFT code, r²SCAN+rVV10 single point with Bader charges (20 atoms, 128 k-points, spin-polarised): 9.5 min on 16 vCPUs (Intel Xeon)."]}}